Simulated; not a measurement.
{"formula": "AgMoF6", "space_group": "P-1", "property": "dielectric response", "method": {"name": "r²SCAN+U (U = 2.7 eV on Mo) finite displacements for the vibrations and the Born charges, by forces and Berry phases, and HSE06 perturbation theory for the electronic permittivity, at 0 K, in its magnetic order", "program": "dft", "known_error": "In our tests of this method on magnetic insulators in which HSE06 gave a value, most of them with a U, the electronic permittivity was typically 5% from the measured one (12 crystals, whose mean errors reached 10%), and the static one typically 7% (15, many measured at room temperature, whose mean errors reached 21%), but no tested crystal had a moment on a 4d or 5d metal."}, "notes": ["Perturbation theory here doesn't take r²SCAN with spin, so the electronic permittivity is HSE06's, on the same structure.", "The indices and the reflectance, at normal incidence, hold well below the gap and above the vibrations, and the polarisability is by Clausius and Mossotti's relation. A single permittivity is a mean over directions, and the single index and the reflectance follow from the mean electronic permittivity. The principal indices are listed lowest first, and the birefringence is their spread.", "Tensors have x along a and y in the plane of a and b, and a Born tensor is that of the atom at its site's listed position, with a row for each direction of the field. An element's sites are numbered in the structure's order.", "The listed frequencies are harmonic, at Γ and transverse, with each degenerate set given once. Stability away from Γ wasn't calculated.", "The remaining notes are on the crystal's structure and ground state.", "The gap in r²SCAN+U may be too narrow, but a U on Mo or W can also open a gap in a crystal that is really a metal.", "r²SCAN+U can choose the wrong magnetic order, or give one to a crystal that really has none.", "A U can give moments to a compound with one d electron that really has none, as it does the metal SrVO₃, and VO₂, whose ions really pair."], "caution": "Some of these results are doubtful; see the notes after them.", "structure": {"cell": {"a": 5.108, "b": 5.257, "c": 6.091, "alpha": 116.05, "beta": 90.23, "gamma": 118.69}, "sites": [["Ag", "1a", 0, 0, 0], ["Mo", "1f", 0.5, 0, 0.5], ["F", "2i", 0.122, 0.8403, 0.2884], ["F", "2i", 0.287, 0.8503, 0.7178], ["F", "2i", 0.4366, 0.5746, 0.2909]], "relaxed_in": "r²SCAN+U (U = 2.7 eV on Mo)", "starting_structure": "a guess, made by putting other elements into another crystal's structure, and relaxing or resizing it with learned potentials"}, "values": {"static_permittivity": 6.41, "electronic_permittivity": 2.54, "ionic_permittivity": 3.87, "refractive_index": 1.59, "principal_refractive_indices": [1.573, 1.584, 1.627], "birefringence": 0.054, "reflectance_below_the_gap": 0.053, "electronic_polarisability_Å3_per_formula_unit": 10.1, "static_permittivity_tensor": [[6.69, -0.83, 0.52], [-0.83, 6.29, 0.61], [0.52, 0.61, 6.25]], "electronic_permittivity_tensor": [[2.48, 0, 0.01], [0, 2.51, 0.01], [0.01, 0.01, 2.65]], "born_charges_e": [{"site": "Ag", "mean": 1.34, "tensor": [[1.29, -0.14, -0.12], [0.16, 1.21, -0.05], [-0.03, -0.05, 1.52]]}, {"site": "Mo", "mean": 5.33, "tensor": [[5.23, 0.24, -0.02], [-0.4, 5.32, 0.15], [0.27, 0.08, 5.45]]}, {"site": "F1", "mean": -1.11, "tensor": [[-1.61, 0.12, -0.79], [0.19, -0.62, 0.11], [-0.81, 0.12, -1.1]]}, {"site": "F2", "mean": -1.11, "tensor": [[-0.91, -0.52, 0.58], [-0.43, -1.19, 0.66], [0.46, 0.61, -1.24]]}, {"site": "F3", "mean": -1.11, "tensor": [[-0.75, 0.34, 0.28], [0.36, -1.45, -0.82], [0.23, -0.74, -1.14]]}], "infrared_active_frequencies_cm-1": [66, 74, 96, 132, 148, 198, 236, 260, 274, 571, 583, 624], "permittivity_that_each_adds": [0.9, 1.04, 0.3, 0.16, 0.04, 0.16, 0.16, 0.13, 0.1, 0.31, 0.3, 0.28], "other_optical_frequencies_cm-1": [69, 74, 132, 165, 246, 264, 335, 542, 653], "highest_polar_longitudinal_frequency_cm-1": 720}, "ground_state": {"method": "r²SCAN+U", "program": "dft", "energy_above_hull_meV_per_atom": 0, "magnetic_order": "ferromagnetic", "kind_of_order_is_decided_in_this_method": false}, "notes_on_the_results": {"notes": ["Of the 3.87 that the ions add to the mean permittivity, 1.04 comes from the vibration at 74 cm⁻¹ (kinetic energy 48% Ag and 45% F), 0.90 from that at 66 cm⁻¹ (50% Ag and 41% F) and 0.31 from that at 571 cm⁻¹ (72% F and 28% Mo). The polar vibrations' mean frequency, weighted by what each adds and taken over inverse squares, is 93 cm⁻¹.", "The lowest optical vibration's kinetic energy is 50% Ag and 41% F, and the highest one's 100% F.", "Where the gap without exact exchange is narrow or closed, as it is here, HSE06's electronic permittivity can be far off.", "The structure's symmetry forbids piezoelectricity.", "For comparison, the crystal was relaxed again and calculated wholly in PBEsol, with a U of 4.38 eV on Mo. Its volume there is 8.8% larger. Its gap on the k-mesh is then 1.12 eV. That gives a mean electronic permittivity of 2.90 and a static one of 6.62, with the lowest vibration at 55 cm⁻¹. That relaxation, and any run in PBEsol with phonons or Berry phases, count in this record's times, but not in its values.", "The remaining notes are on the crystal's structure and ground state.", "The magnetic order is undecided, since the lowest states are too close to rank with confidence.", "The gap depends on the order: in r²SCAN+U and on the same k-points, another state, with opposed spins and no net moment, has a gap that is 0.24 eV wider."]}, "run_times": {"this_property": ["r²SCAN+U finite-difference Γ-point phonons with their ground state (8 atoms, 180 k-points, spin-polarised): 9.2 min on 16 vCPUs (AMD EPYC).", "r²SCAN+U single point with Berry-phase polarisation, 25 runs (8 atoms, 336 k-points, spin-polarised): 16 to 35 s each on 16 vCPUs, summing to 11 min.", "HSE06 single point (8 atoms, 80 k-points, spin-polarised): 2.4 min on 16 vCPUs (AMD EPYC).", "HSE06 DFPT permittivity and Born charges with their ground state (8 atoms, 80 k-points, further k-points of its own for the field's response, spin-polarised): 4.2 min on 32 vCPUs (AMD EPYC).", "PBEsol+U single point, 4 runs (8 atoms, spin-polarised): from 7 s (48 k-points, light settings) to 14 s (100 k-points) on 4 vCPUs (AMD EPYC), summing to 41 s.", "PBEsol+U search for the lowest filling of the orbitals, 2 runs (8 atoms, 3×3×3 k-mesh, spin-polarised, light settings): 7 to 40 s each on 4 vCPUs (AMD EPYC).", "PBEsol+U relaxation, 3 runs (8 atoms, spin-polarised): from 20 s (294 k-points, 2 steps) to 23 s (80 k-points, 11 steps) on 16 vCPUs (AMD EPYC), summing to 65 s.", "PBEsol+U single point with band energies, 3 runs (8 atoms, 294 k-points, spin-polarised): from 11 s (bands at 29 k-points) to 15 s (bands at 261 k-points) on 16 vCPUs (AMD EPYC), summing to 37 s.", "PBEsol+U DFPT Γ-point phonons, permittivity and Born charges with their ground state (8 atoms, 180 k-points, further k-points of its own for the field's response, spin-polarised): 95 s on 16 vCPUs (AMD EPYC).", "Together these used 9.1 vCPU-hours."]}}